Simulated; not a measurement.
{"material": "amorphous SiO₂/largely crystalline HfO₂ with an oxide layer of 75% Ba and 25% Y", "family": "dipole layers between amorphous silica and largely crystalline hafnia", "design": {"dopant": "Ba", "codopant": "Y", "share": 25}, "added_cations_1e14_per_cm2": {"Ba": 5.44, "Y": 1.81}, "method": "Learned potentials made this structure. NEP89 quenched the two films, and PET-MAD relaxed them, and then, with every mass set to 25 u, melted the middle of the stack at 5000 K, held it at 3200 K for 4.5 ps, cooled it to 1400 K in 9 ps and then to 100 K, and relaxed it. r²SCAN at 500 eV (PAW, Γ point, dipole correction) then relaxed it for up to 12 steps, towards 0.12 eV/Å. Atoms tagged 0 stayed where the potentials put them, and those tagged 2 moved as one body. The undoped stacks' and crystalline oxides' values were calculated beforehand in the DFT code, with the same PAW files. A threshold shift is the vacuum step of a blank, which is the same stack with a layer of HfO₂, less this stack's.", "check_against_measurements": "This method missed its check: for six elements, differences between mean shifts were 0.32 V off, where 0.25 was allowed and predicting no change gives 0.44. That supports a large change's direction, and not its size. The other quantities are unchecked. No measured shift was compared for Ba. Measured with Y alone, in other stacks: −0.14 V for 0.1 nm of its oxide, and −0.22 V for 0.7 nm (Zheng et al., IEEE Transactions on Electron Devices, 2022).", "limits": "There is no silicon channel, gate metal or fixed charge, and the layer was put at the interface by hand. The potentials have no explicit long-range electrostatics. PET-MAD's energies favour large dipoles more than r²SCAN's do, so it probably exaggerates differences between layers. The slab's free faces can set its gap. The melt's height is fixed by an assumed volume for each oxide, which the added thickness mostly repeats.", "note": "This is one small glass. Its step scatters from glass to glass by 0.6 to 1.2 V, depending on the layer, so only the mean of many is a prediction. A state's shares are as the DFT code divides it among the atoms, and another division would give other shares.", "zero_of_the_shifts": "The blank only adds HfO₂ to HfO₂, which should shift nothing, yet its vacuum step lies 0.26 ± 0.05 V from that of the stack with no layer, for an unknown cause. So the zero of these shifts is unsure by about that much, and those from the blank were mostly more negative than the measured ones.", "threshold_shift_of_all_cells_V": {"mean": -1.22, "standard_error": 0.086, "cells": 128, "mean_from_the_stack_with_no_layer": -0.955}, "r2SCAN": {"vacuum_step_hafnia_less_silica_eV": 1.674, "slab_gap_eV": 2.345, "highest_filled_state_shares": {"O": 0.95, "Si": 0.0, "Hf": 0.05, "Ba": 0.0, "Y": 0.0}, "lowest_empty_state_shares": {"O": 0.62, "Si": 0.37, "Hf": 0.0, "Ba": 0.01, "Y": 0.0}, "threshold_shift_V": -3.364, "largest_force_left_eV_per_angstrom": 0.9, "dopants": {"Ba": {"effective_coordination_number": 4.77, "oxygen_bond_angstrom": 2.614, "share_of_its_oxygens_on_Si": 0.29, "share_of_its_oxygens_on_Hf": 0.67}, "Y": {"effective_coordination_number": 4.25, "oxygen_bond_angstrom": 2.161, "share_of_its_oxygens_on_Si": 0.38, "share_of_its_oxygens_on_Hf": 0.5}}, "Si_O_Si_bridges": 44, "oxygens_on_one_Si": 7, "O_O_bonds": 0}, "structure_from_the_learned_potentials": {"cell_angstrom": [10.5, 10.5, 30.0], "elements": "O O O O O O O O O Si O O Si Si O Si Si Si O O O O O O O Si O O O O O Si O O O O O O O O O O Si Si Si O Si O O O Si O O O Si Si O O Si Si Si O Si O Si Si O O Si O Si Si O Hf O O O O O O O Hf Hf O O O Hf Hf O Hf O O O Hf Hf O Hf O O O Hf O O O O O O Hf O O O O Hf O O Hf O Hf Hf O O O O Hf O Hf O O O O O Hf O Hf Hf O Hf Hf O Hf O Hf O O O Ba O O Ba Ba O O Ba O Ba Ba Y O O Y O", "tags": "10010001001010111010110111011000110111100011001000000010111011111011000022212112122111212112221111111212121121222111112212211211122222122122212211111111111111111", "positions_angstrom": [[0.191, 2.45, 9.627], [7.977, 2.748, 7.104], [0.426, 9.484, 7.686], [1.39, 8.744, 14.743], [2.584, 2.646, 5.976], [4.185, 0.449, 6.438], [9.515, 9.741, 5.5], [1.798, 5.782, 10.252], [2.039, 4.202, 8.003], [7.746, 1.691, 8.3], [0.297, 9.421, 12.446], [6.371, 1.012, 7.843], [1.598, 1.632, 9.549], [0.568, 9.525, 6.06], [7.968, 5.661, 12.809], [5.284, 4.917, 9.953], [1.936, 3.73, 14.04], [9.56, 9.828, 8.474], [2.799, 10.071, 12.924], [1.297, 8.131, 5.563], [8.59, 6.097, 10.366], [4.475, 0.824, 9.867], [8.597, 4.931, 5.863], [10.478, 6.018, 12.156], [4.344, 0.724, 14.825], [9.356, 2.411, 10.578], [0.085, 3.268, 6.475], [6.087, 7.205, 13.576], [5.651, 5.726, 11.327], [8.351, 9.051, 7.719], [9.152, 0.88, 8.304], [5.559, 10.349, 7.096], [2.61, 2.476, 10.471], [2.95, 4.2, 15.244], [2.138, 6.81, 7.738], [6.533, 9.724, 10.712], [9.642, 9.412, 10.043], [2.324, 2.086, 13.774], [7.887, 2.25, 9.827], [9.245, 4.48, 8.446], [2.243, 1.184, 8.129], [7.773, 6.522, 7.814], [9.094, 5.33, 11.721], [1.585, 5.981, 11.875], [9.147, 3.828, 6.938], [1.614, 5.299, 5.68], [4.139, 2.12, 10.829], [8.038, 7.598, 5.477], [1.598, 0.23, 5.727], [6.657, 4.666, 9.073], [1.607, 3.85, 6.484], [4.051, 5.562, 8.996], [10.165, 6.702, 6.843], [6.602, 9.758, 5.956], [3.49, 0.955, 13.503], [1.216, 6.734, 6.403], [1.351, 0.225, 10.344], [4.414, 1.596, 12.314], [5.461, 10.106, 9.706], [2.69, 1.112, 6.56], [6.27, 5.764, 12.914], [2.226, 4.751, 12.732], [0.017, 10.282, 11.115], [2.116, 7.453, 12.41], [1.724, 8.852, 13.199], [8.066, 5.465, 8.994], [4.973, 3.394, 10.41], [5.793, 2.387, 16.858], [8.619, 6.443, 6.441], [5.19, 9.317, 8.328], [2.451, 5.576, 8.751], [8.099, 9.102, 6.107], [5.508, 3.96, 22.706], [4.039, 7.46, 24.093], [2.743, 2.214, 24.468], [4.154, 5.667, 20.528], [5.185, 9.21, 24.519], [6.859, 5.729, 20.836], [9.604, 7.623, 18.813], [8.038, 3.962, 22.516], [9.38, 5.75, 20.554], [6.625, 5.71, 22.996], [1.374, 2.213, 22.993], [1.616, 2.178, 20.824], [6.845, 9.244, 20.785], [1.627, 9.217, 20.899], [1.376, 9.212, 22.991], [0.338, 5.727, 19.053], [10.436, 2.21, 24.52], [3.042, 0.494, 20.366], [5.769, 9.104, 17.005], [2.744, 9.215, 24.466], [2.742, 5.716, 24.467], [4.038, 0.46, 24.096], [8.264, 3.991, 20.396], [6.906, 3.984, 18.919], [3.003, 3.959, 20.332], [6.904, 0.501, 18.768], [4.162, 2.248, 20.518], [0.33, 5.856, 17.055], [5.561, 9.211, 19.032], [2.788, 7.462, 22.508], [1.666, 0.414, 18.868], [5.183, 5.71, 24.518], [0.253, 2.066, 17.037], [7.993, 5.713, 24.472], [4.376, 0.536, 18.68], [5.671, 2.261, 19.06], [0.258, 3.963, 22.706], [7.918, 10.244, 14.932], [0.259, 7.462, 22.706], [10.437, 9.212, 24.519], [9.289, 7.462, 24.098], [1.641, 3.899, 18.86], [9.339, 2.197, 20.577], [5.61, 5.705, 19.034], [1.65, 7.557, 18.867], [0.3, 9.222, 19.38], [4.037, 3.959, 24.096], [8.039, 0.462, 22.514], [9.387, 9.21, 20.809], [7.995, 2.214, 24.473], [8.04, 7.461, 22.514], [0.268, 2.177, 19.1], [1.635, 5.728, 20.795], [6.626, 2.212, 22.998], [4.114, 9.231, 20.528], [6.846, 2.182, 20.82], [4.344, 7.435, 18.744], [2.788, 0.462, 22.51], [5.51, 0.462, 22.706], [9.291, 0.46, 24.097], [0.26, 0.462, 22.702], [1.374, 5.713, 22.992], [3.042, 7.436, 20.361], [5.185, 2.211, 24.523], [6.626, 9.211, 22.996], [8.207, 0.45, 20.367], [5.512, 7.461, 22.705], [9.288, 3.961, 24.1], [7.994, 9.214, 24.471], [8.246, 7.471, 20.409], [2.786, 3.962, 22.512], [10.436, 5.712, 24.521], [9.607, 1.086, 11.547], [10.291, 0.669, 14.991], [4.342, 3.944, 18.597], [9.642, 0.328, 18.872], [2.824, 1.921, 16.94], [7.63, 7.556, 16.486], [0.389, 3.611, 14.362], [6.898, 7.457, 18.897], [7.708, 8.84, 12.736], [5.847, 4.516, 13.818], [9.37, 4.083, 16.264], [2.52, 6.975, 16.46], [5.13, 4.181, 15.802], [9.259, 3.74, 11.462], [9.626, 3.971, 18.812], [6.19, 0.401, 16.051], [5.846, 5.774, 16.936]]}, "structure_after_r2SCAN": {"cell_angstrom": [10.5, 10.5, 30.0], "elements": "O O O O O O O O O Si O O Si Si O Si Si Si O O O O O O O Si O O O O O Si O O O O O O O O O O Si Si Si O Si O O O Si O O O Si Si O O Si Si Si O Si O Si Si O O Si O Si Si O Hf O O O O O O O Hf Hf O O O Hf Hf O Hf O O O Hf Hf O Hf O O O Hf O O O O O O Hf O O O O Hf O O Hf O Hf Hf O O O O Hf O Hf O O O O O Hf O Hf Hf O Hf Hf O Hf O Hf O O O Ba O O Ba Ba O O Ba O Ba Ba Y O O Y O", "tags": "10010001001010111010110111011000110111100011001000000010111011111011000022212112122111212112221111111212121121222111112212211211122222122122212211111111111111111", "positions_angstrom": [[0.15, 2.452, 9.597], [7.977, 2.748, 7.104], [0.426, 9.484, 7.686], [1.191, 8.665, 14.655], [2.584, 2.646, 5.976], [4.185, 0.449, 6.438], [9.515, 9.741, 5.5], [1.711, 5.835, 10.165], [2.039, 4.202, 8.003], [7.746, 1.691, 8.3], [0.139, 9.36, 12.403], [6.371, 1.012, 7.843], [1.543, 1.616, 9.539], [0.568, 9.525, 6.06], [7.892, 5.6, 12.794], [5.266, 4.85, 9.932], [1.563, 3.641, 13.727], [9.56, 9.828, 8.474], [2.64, 10.009, 12.769], [1.297, 8.131, 5.563], [8.524, 6.137, 10.362], [4.424, 0.746, 9.887], [8.597, 4.931, 5.863], [10.392, 6.084, 12.093], [3.826, 0.811, 14.777], [9.32, 2.406, 10.562], [0.085, 3.268, 6.475], [5.939, 7.005, 13.611], [5.58, 5.595, 11.341], [8.351, 9.051, 7.719], [9.152, 0.88, 8.304], [5.559, 10.349, 7.096], [2.572, 2.483, 10.4], [2.529, 4.027, 14.978], [2.138, 6.81, 7.738], [6.28, 9.438, 10.828], [9.571, 9.398, 10.027], [1.896, 2.02, 13.384], [7.847, 2.241, 9.816], [9.245, 4.48, 8.446], [2.243, 1.184, 8.129], [7.773, 6.522, 7.814], [9.036, 5.334, 11.705], [1.487, 5.994, 11.785], [9.147, 3.828, 6.938], [1.614, 5.299, 5.68], [4.076, 2.087, 10.796], [8.038, 7.598, 5.477], [1.598, 0.23, 5.727], [6.657, 4.666, 9.073], [1.607, 3.85, 6.484], [4.051, 5.562, 8.996], [10.165, 6.702, 6.843], [6.602, 9.758, 5.956], [3.144, 0.958, 13.374], [1.216, 6.734, 6.403], [1.262, 0.21, 10.314], [4.233, 1.613, 12.309], [5.341, 9.993, 9.767], [2.69, 1.112, 6.56], [6.191, 5.598, 12.916], [2.091, 4.687, 12.505], [-0.072, 10.281, 11.111], [2.037, 7.437, 12.33], [1.582, 8.814, 13.132], [8.066, 5.465, 8.994], [4.965, 3.296, 10.282], [5.013, 2.276, 16.72], [8.619, 6.443, 6.441], [5.19, 9.317, 8.328], [2.451, 5.576, 8.751], [8.099, 9.102, 6.107], [4.508, 3.871, 22.374], [3.038, 7.372, 23.762], [1.743, 2.125, 24.137], [3.175, 5.578, 20.261], [4.185, 9.121, 24.187], [5.911, 5.638, 20.534], [8.641, 7.531, 18.444], [7.038, 3.873, 22.184], [8.431, 5.665, 20.189], [5.625, 5.621, 22.665], [0.374, 2.124, 22.662], [0.628, 2.078, 20.453], [5.889, 9.164, 20.456], [0.649, 9.13, 20.563], [0.375, 9.123, 22.659], [-0.606, 5.637, 18.669], [9.436, 2.121, 24.188], [2.074, 0.39, 20.054], [4.853, 8.997, 16.76], [1.744, 9.126, 24.134], [1.742, 5.628, 24.136], [3.038, 0.371, 23.764], [7.34, 3.916, 20.067], [5.957, 3.926, 18.635], [2.029, 3.864, 20.042], [6.006, 0.382, 18.43], [3.18, 2.142, 20.269], [-0.506, 5.788, 16.682], [4.6, 9.093, 18.769], [1.788, 7.373, 22.177], [0.745, 0.275, 18.477], [4.183, 5.621, 24.187], [-0.536, 2.021, 16.682], [6.993, 5.624, 24.141], [3.473, 0.448, 18.433], [4.721, 2.178, 18.843], [-0.742, 3.874, 22.375], [7.356, 9.834, 14.994], [-0.741, 7.374, 22.374], [9.437, 9.123, 24.187], [8.289, 7.373, 23.767], [0.713, 3.817, 18.508], [8.386, 2.105, 20.2], [4.643, 5.596, 18.822], [0.709, 7.483, 18.526], [-0.631, 9.116, 19.041], [3.037, 3.871, 23.765], [7.038, 0.373, 22.182], [8.436, 9.129, 20.448], [6.995, 2.125, 24.142], [7.04, 7.372, 22.183], [-0.667, 2.117, 18.754], [0.65, 5.642, 20.437], [5.626, 2.123, 22.667], [3.137, 9.133, 20.238], [5.909, 2.073, 20.502], [3.39, 7.335, 18.49], [1.788, 0.374, 22.178], [4.51, 0.373, 22.375], [8.291, 0.372, 23.766], [-0.74, 0.373, 22.371], [0.374, 5.625, 22.661], [2.046, 7.347, 20.074], [4.185, 2.122, 24.192], [5.626, 9.123, 22.664], [7.291, 0.351, 20.04], [4.512, 7.372, 22.374], [8.288, 3.872, 23.768], [6.994, 9.126, 24.14], [7.3, 7.375, 20.097], [1.786, 3.873, 22.18], [9.436, 5.623, 24.189], [9.524, 1.083, 11.51], [9.726, -0.073, 15.481], [3.403, 3.816, 18.388], [8.718, 0.232, 18.462], [2.091, 1.947, 16.718], [6.687, 7.34, 16.245], [0.008, 3.749, 13.952], [5.927, 7.33, 18.627], [7.586, 8.63, 12.781], [5.876, 4.274, 13.764], [8.768, 3.977, 15.697], [1.987, 6.732, 16.286], [4.627, 4.0, 15.531], [9.194, 3.769, 11.367], [8.685, 3.886, 18.415], [5.609, 0.27, 16.086], [4.74, 5.691, 16.7]]}, "run_times": ["melt and quench of 2 cells with the learned potential PET-MAD, 64 runs (161 atoms): 1,936 to 6,638 s each on 4 vCPUs (AMD EPYC, Intel Xeon).", "r²SCAN relaxation, 128 runs (161 atoms): 107 to 960 s each on 16 vCPUs (AMD EPYC, Intel Xeon).", "HSE06 single point, 4 runs (161 atoms): 423 to 945 s each on 16 vCPUs (AMD EPYC, Intel Xeon)."]}